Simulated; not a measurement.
{"title": "On β-ZrF₄(-111), one Zr atom takes 2 py", "sort": "ligand addition", "process": "A model of a step in thermal atomic layer etching. Materials and reagents are varied systematically, so this pair needn't be a known or workable etch.", "surface": "β-ZrF₄(-111). The reacting atom is one of the top Zr atoms, chosen for its low coordination. It starts with 6 F as neighbours, of which 1 F is terminal.", "notation": "Each energy is that of its equation's right side less the left, so it's negative where energy is released. What isn't in square brackets is a gas. py is pyridine.", "series": [{"series": "On fluorides and fluorinated surfaces, a metal atom takes 2 py", "what_changes": "the surface", "here": "β-ZrF₄(-111)"}, {"series": "On surfaces of ZrF₄, a metal atom takes 2 py", "what_changes": "the face or the site", "here": "β-ZrF₄(-111)"}, {"series": "On β-ZrF₄(-111), one Zr atom takes 2 of a neutral base", "what_changes": "the ligand", "here": "py"}, {"series": "On β-ZrF₄(-111), one Zr atom takes one py after another", "what_changes": "their number", "here": 2}], "method": {"slab": "The slab was cut from the crystal, at r²SCAN+rVV10's lattice, as a stoichiometric and nonpolar one whose ending the learned potential PET-MAD chose. Both its sides were relaxed in r²SCAN+rVV10 before its lowest atoms were held. For this record DFT relaxed all but the 40 held atoms of the slab's 135 (Zr₂₇F₁₀₈), in a periodic cell of 12.59 by 15.35 Å at 112° (1.80 nm²) that is 30 Å high.", "dft": "Plane-wave PAW DFT in our DFT code, with a cutoff of 570 eV (around which the plane waves fade out), the Γ point alone, Gaussian smearing of 0.02 eV and a dipole correction. Each gas is one molecule in a box, at the same cutoff. Structures were converged on r²SCAN+rVV10's own forces, to 0.03 eV/Å unless a doubt says otherwise, by our optimiser, in which a learned potential only chooses the next point. Each energy is then a single point with a search for lower electronic states, magnetic ones included. The values in HSE06-D3(BJ), rev-vdW-DF2, RPBE and ωB97M-V are such single points on r²SCAN+rVV10's structures, and not those methods' own minima or saddles. RPBE has no dispersion term, so can put a state that dispersion binds, as it does a large adsorbed molecule, far too high.", "search": "Each changed surface was searched with the potential PET-MAD-S 1.6, learned from r²SCAN without spin, with D3(BJ) added, in 144 to 480 relaxations from random starts, short hot dynamics, ligands placed anew and hops of anions. Only forms in which every ligand is whole and bonded to the reacting atom, and no other metal atom has moved by over 1.6 Å, were counted. Those counts include a deeper search, from new starts and with more moves of anions, for the surface with 2 py on its Zr atom and the surface without its Zr atom and 4 F. The vacancy was also searched without the limit on moves, which gained 0.1 eV at most. Molecules' shapes and spins were searched with the learned potential OrbMol-v2. DFT relaxed the lowest one or few of each, and its own lowest is given. A lower form may exist.", "crystal": "The bulk crystal is ZrF₄ in the space group C2/c, relaxed in r²SCAN+rVV10, with a 3×3×4 mesh of k-points."}, "known_errors": ["This sort of step hasn't been checked against measurements on surfaces.", "A search with twice the effort and another seed led DFT to a form of one of the changed surfaces over 0.1 eV lower in 11 of 46 repeated cases (by up to 1.33 eV). Those repeats were made without any deeper search. On halides, slabs with 1.5 to 2.1 times the atoms changed 12 cases' energies by 0.076 eV on average (2.1% of their mean size), and by at most 0.22. VASP, on the same structures and where it found the same total moments, changed 26 cases' energies by 0.035 eV on average (1.3% of their mean size), and by at most 0.18. A finer k-mesh changed 24 cases' energies by 0.007 eV on average (0.2% of their mean size), and by at most 0.08.", "With two or more ligands on the atom, one search alone can miss a far lower form. ", "Molecules and crystals passed our check of the changes between like cases, against measured or tabulated enthalpies, which include the vibrations that these energies lack. r²SCAN+rVV10's mean errors, with their shares of the enthalpies' mean size, were 0.17 eV (5%) for 19 sublimations of halides, 0.10 eV (9%) for 13 gaseous dimers and adducts, 0.31 eV (33%) for 9 gas reactions that each exchange two to four F for Cl (half of it from InF₃ alone) and 0.33 eV (35%) for 4 reactions that form gaseous acetylacetonates. In the first two groups its values mostly lie above the enthalpies. On r²SCAN+rVV10's structures the four shares were 4, 8, 50 and 52% in HSE06-D3(BJ); 11, 10, 39 and 46% in rev-vdW-DF2; 43, 42, 41 and 53% in RPBE; 4, 5, 35 and 24% in ωB97M-V.", "Energies are electronic ones, extrapolated to no smearing, with no zero-point, thermal or entropy terms and no spin–orbit coupling. They hold for this slab and coverage, and the slab's size wasn't varied for this case.", "These are differences between minima. No barrier was calculated, nor any decomposition of the ligands, and each gas is the one written molecule, though some would condense or form larger ones."], "values": [{"quantity": "energy to take up the last ligand", "definition": "[the surface with 1 py on its Zr atom] + pyridine → [the surface with 2 py on its Zr atom]", "eV": {"r²SCAN+rVV10": -1.11, "HSE06-D3(BJ)": -1.03, "rev-vdW-DF2": -0.9, "RPBE": 0.27, "ωB97M-V": -1.16}, "agreement": "The 4 methods with dispersion agree on the sign, and span 0.26 eV, or 23% of r²SCAN+rVV10's value. RPBE, without dispersion, has the opposite sign to r²SCAN+rVV10."}, {"quantity": "energy for the atom to leave with its ligands", "definition": "[the surface with 2 py on its Zr atom] → [the surface without its Zr atom and 4 F] + ZrF₄(py)₂", "eV": {"r²SCAN+rVV10": 3.0, "HSE06-D3(BJ)": 2.65, "rev-vdW-DF2": 2.13, "RPBE": -0.48, "ωB97M-V": 3.0}, "agreement": "The 4 methods with dispersion agree on the sign, and span 0.87 eV, or 29% of r²SCAN+rVV10's value. RPBE, without dispersion, has the opposite sign to r²SCAN+rVV10."}, {"quantity": "energy for the atom to leave as its plain halide", "definition": "[the starting surface] → [the surface without its Zr atom and 4 F] + ZrF₄", "eV": {"r²SCAN+rVV10": 2.75, "HSE06-D3(BJ)": 2.41, "rev-vdW-DF2": 2.02, "RPBE": 0.52, "ωB97M-V": 2.74}, "agreement": "The 4 methods with dispersion agree on the sign, and span 0.73 eV, or 27% of r²SCAN+rVV10's value. RPBE, without dispersion, has the same sign as r²SCAN+rVV10."}, {"quantity": "energy of the whole removal from this site", "definition": "[the starting surface] + 2 pyridine → [the surface without its Zr atom and 4 F] + ZrF₄(py)₂", "eV": {"r²SCAN+rVV10": 0.59, "HSE06-D3(BJ)": 0.4, "rev-vdW-DF2": 0.12, "RPBE": -0.56, "ωB97M-V": 0.58}, "agreement": "The 4 methods with dispersion agree on the sign, and span 0.47 eV, or 80% of r²SCAN+rVV10's value. RPBE, without dispersion, has the opposite sign to r²SCAN+rVV10."}, {"quantity": "energy of the whole removal from the bulk crystal", "definition": "[one Zr atom's share of the bulk crystal] + 2 pyridine → ZrF₄(py)₂", "eV": {"r²SCAN+rVV10": 0.44, "HSE06-D3(BJ)": 0.27, "rev-vdW-DF2": -0.02, "RPBE": -0.7, "ωB97M-V": 0.46}, "agreement": "The 4 methods with dispersion lie on both sides of zero, and span 0.48 eV, or 109% of r²SCAN+rVV10's value. RPBE, without dispersion, has the opposite sign to r²SCAN+rVV10."}], "notes": ["In the search for the surface with 1 py on its Zr atom, the learned potential met a form 0.21 eV below its own lowest, in which a ligand was no longer bonded to the reacting atom, and which DFT didn't calculate. That form was passed over, so the state may be metastable.", "In the search for the surface with 2 py on its Zr atom, the learned potential met a form 0.31 eV below its own lowest, in which a ligand was no longer bonded to the reacting atom, and which DFT didn't calculate. That form was passed over, so the state may be metastable.", "With 2 py, 1 of the surface's own F has gone to a new site, and that state's energy includes this, on which the methods can differ much."], "states": {"about": "All of these are r²SCAN+rVV10's, unless a key names another method. An atom's number is its place in the cell, and a bonded neighbour is any atom within about 1.3 times the sum of the covalent radii. A slab's gap and edges are those of the whole thin slab at its k-points, surface states and underside included, so they aren't the material's own. Where a molecule has no bound empty level, its LUMO is a state of its box. The dipole is the whole cell's, and is positive where its positive end is on top. Numbers differ from state to state. Positions are those of the reacting atom, its ligands and their bonded neighbours, or of the atoms around a vacancy, with the vacuum along +z.", "each": [{"state": "the starting surface", "formula": "Zr₂₇F₁₀₈", "bonded_neighbours_Å": {"Zr17": "F112 1.88, F49 1.99, F70 2.06, F61 2.09, F73 2.10, F77 2.11"}, "bonds_that_tie_it_to_the_surface_Å": {"Zr17": [1.99, 2.06, 2.09, 2.1, 2.11]}, "bader_charges_e": {"Zr17": 2.89}, "gap_eV": {"r²SCAN+rVV10": 5.53, "HSE06-D3(BJ)": 7.02}, "band_edges_from_the_vacuum_eV": {"r²SCAN+rVV10": {"highest_filled": -10.1, "lowest_empty": -4.57}, "HSE06-D3(BJ)": {"highest_filled": -11.23, "lowest_empty": -4.21}}, "dipole_e_Å": 0.5, "positions_Å": "Zr17 1.14 2.70 14.74; F49 -0.49 1.56 14.67; F61 -0.09 4.36 14.44; F70 2.49 1.14 14.52; F73 2.74 4.02 14.41; F77 0.91 2.79 12.64; F112 1.22 2.90 16.60"}, {"state": "the surface with 1 py on its Zr atom", "formula": "Zr₂₇C₅H₅NF₁₀₈", "other_starts_relaxed_by_dft_lie_higher_by_eV": [0.01, 0.01, 0.11], "bonded_neighbours_Å": {"Zr17": "F112 1.89, F49 2.06, F70 2.09, F77 2.13, F73 2.17, F61 2.17, N136 2.38"}, "bonds_that_tie_it_to_the_surface_Å": {"Zr17": [2.06, 2.09, 2.13, 2.17, 2.17]}, "ligands'_bonds_to_metal_atoms_Å": ["py: N136–Zr17 2.38"], "rise_from_its_starting_place_Å": 0.13, "bader_charges_e": {"Zr17": 2.86, "N136": -1.34, "sum over the ligands": 0.16}, "gap_eV": {"r²SCAN+rVV10": 3.9, "HSE06-D3(BJ)": 4.69}, "dipole_e_Å": 1.41}, {"state": "the surface with 2 py on its Zr atom", "formula": "Zr₂₇C₁₀H₁₀N₂F₁₀₈", "other_starts_relaxed_by_dft_lie_higher_by_eV": [0.02, 0.04, 0.06], "bonded_neighbours_Å": {"Zr17": "F49 1.98, F112 2.03, F73 2.05, F77 2.08, F61 2.09, N147 2.33, N136 2.36"}, "bonds_that_tie_it_to_the_surface_Å": {"Zr17": [1.98, 2.03, 2.05, 2.08, 2.09]}, "ligands'_bonds_to_metal_atoms_Å": ["py: N136–Zr17 2.36", "py: N147–Zr17 2.33"], "rise_from_its_starting_place_Å": -0.02, "bader_charges_e": {"Zr17": 2.83, "N136": -1.36, "N147": -1.36, "sum over the ligands": 0.3}, "gap_eV": {"r²SCAN+rVV10": 4.54, "HSE06-D3(BJ)": 5.33}, "band_edges_from_the_vacuum_eV": {"r²SCAN+rVV10": {"highest_filled": -7.27, "lowest_empty": -2.73}, "HSE06-D3(BJ)": {"highest_filled": -7.69, "lowest_empty": -2.36}}, "dipole_e_Å": 2.32, "positions_Å": "Zr17 1.13 2.73 14.72; F49 -0.46 1.55 14.82; F61 -0.01 4.38 14.13; F73 2.70 4.04 14.61; F77 0.96 2.75 12.64; F112 2.27 1.14 14.16; N136 0.18 3.85 16.57; C137 0.52 5.14 16.78; C138 -0.26 5.99 17.54; C139 -1.43 5.50 18.10; C140 -1.76 4.17 17.92; C141 -0.93 3.37 17.14; H142 1.43 5.49 16.30; H143 0.04 7.02 17.66; H144 -2.08 6.16 18.67; H145 -2.66 3.74 18.33; H146 -1.18 2.34 16.93; N147 2.10 1.82 16.63; C148 2.00 0.49 16.83; C149 2.75 -0.17 17.78; C150 3.64 0.56 18.55; C151 3.74 1.93 18.35; C152 2.95 2.53 17.39; H153 1.33 -0.05 16.17; H154 2.65 -1.24 17.88; H155 4.27 0.07 19.28; H156 4.44 2.54 18.92; H157 3.02 3.59 17.18"}, {"state": "pyridine", "formula": "C₅H₅N", "bader_charges_e": {"N1": -1.24}}, {"state": "the surface without its Zr atom and 4 F", "formula": "Zr₂₆F₁₀₄", "other_starts_relaxed_by_dft_lie_higher_by_eV": [0.15, 0.15, 0.18, 0.33], "bonded_neighbours_Å": {"F58": "Zr11 1.89", "F73": "Zr9 2.07, Zr12 2.27", "F67": "Zr14 1.88", "F107": "Zr10 1.88", "Zr11": "F58 1.89, F71 2.02, F105 2.02, F70 2.05, F44 2.08, F59 2.09", "Zr10": "F107 1.88, F55 2.07, F75 2.08, F56 2.09, F57 2.11, F52 2.13, F110 2.28", "Zr5": "F113 1.87, F95 1.99, F102 2.05, F40 2.07, F38 2.07, F94 2.14", "Zr12": "8 F at 2.07 to 2.27"}, "gap_eV": {"r²SCAN+rVV10": 5.57, "HSE06-D3(BJ)": 7.06}, "dipole_e_Å": 0.59, "positions_Å": "Zr5 -2.68 0.66 13.76; Zr10 4.08 5.87 13.94; Zr11 -1.80 5.21 13.11; Zr12 3.36 3.15 10.77; F58 -1.34 3.99 14.48; F67 3.82 1.12 14.95; F73 1.38 3.25 11.87; F107 3.25 5.22 15.50"}, {"state": "ZrF₄(py)₂", "formula": "ZrC₁₀H₁₀N₂F₄", "bonded_neighbours_Å": {"Zr1": "F3 1.92, F2 1.92, F5 1.97, F4 1.97, N6 2.46, N17 2.46"}, "bader_charges_e": {"Zr1": 2.77, "F2": -0.72, "F3": -0.72, "F4": -0.75, "F5": -0.75, "N6": -1.33, "N17": -1.33}, "homo_lumo_gap_eV": {"r²SCAN+rVV10": 4.79, "HSE06-D3(BJ)": 5.56}, "positions_Å": "Zr1 11.27 7.60 9.76; F2 12.52 7.06 8.40; F3 11.21 6.12 10.98; F4 9.59 7.27 8.79; F5 12.44 8.81 10.78; N6 9.65 8.72 11.23; C7 8.33 8.47 11.10; C8 7.39 9.01 11.95; C9 7.81 9.84 12.98; C10 9.17 10.09 13.12; C11 10.05 9.51 12.23; H12 8.06 7.82 10.28; H13 6.34 8.78 11.81; H14 7.09 10.28 13.67; H15 9.54 10.73 13.91; H16 11.12 9.67 12.29; N17 11.01 9.70 8.51; C18 10.06 9.84 7.58; C19 9.93 10.98 6.80; C20 10.83 12.02 6.99; C21 11.82 11.88 7.95; C22 11.88 10.71 8.69; H23 9.39 9.00 7.47; H24 9.15 11.04 6.06; H25 10.76 12.92 6.40; H26 12.55 12.66 8.13; H27 12.63 10.55 9.45"}, {"state": "ZrF₄", "formula": "ZrF₄", "bonded_neighbours_Å": {"Zr1": "F5 1.90, F3 1.90, F2 1.90, F4 1.90"}, "bader_charges_e": {"Zr1": 2.75, "F5": -0.69}}]}, "run_times": ["r²SCAN+rVV10 relaxation in our DFT code, with the learned potential PET-MAD choosing the steps, 19 runs (130 to 157 atoms): 48 to 638 s each on 16 vCPUs (AMD EPYC, Intel Xeon).", "r²SCAN+rVV10 single point in our DFT code, with a search for lower electronic states, 19 runs (130 to 157 atoms): 89 to 667 s each on 16 vCPUs (AMD EPYC, Intel Xeon, Intel Xeon 6975P-C).", "search for low forms with the learned potential PET-MAD and D3(BJ), 7 runs (130 to 157 atoms): 2,089 to 3,997 s each on 16 vCPUs (AMD EPYC, Intel Xeon).", "search for low forms with the learned potential PET-MAD and D3(BJ) (135 atoms): 2,997 s on 32 vCPUs (AMD EPYC).", "rev-vdW-DF2 single point in our DFT code, with a search for lower electronic states, 5 runs (130 to 157 atoms): 48 to 279 s each on 16 vCPUs (AMD EPYC, Intel Xeon).", "RPBE single point in our DFT code, with a search for lower electronic states, 5 runs (130 to 157 atoms): 39 to 213 s each on 16 vCPUs (AMD EPYC, Intel Xeon).", "HSE06-D3(BJ) single point in our DFT code, with a search for lower electronic states, 3 runs (130 to 135 atoms): 20 to 23 s each on one H200.", "ωB97M-V single point in our DFT code, with a search for lower electronic states, 3 runs (135 to 157 atoms): 58 to 75 s each on one H100.", "HSE06-D3(BJ) single point in our DFT code, with a search for lower electronic states, 2 runs (146 to 157 atoms): 24 s each on one H100.", "search for a molecule's low forms with the learned potential OrbMol-v2, 3 runs (5 to 27 atoms): 13 to 131 s each on 8 vCPUs (AMD EPYC, Intel Xeon).", "r²SCAN+rVV10 relaxation of a molecule in our DFT code, with the learned potential OrbMol-v2 choosing the steps, 3 runs (5 to 27 atoms): 17 to 208 s each on 16 vCPUs (AMD EPYC, Intel Xeon).", "r²SCAN+rVV10 single point of a molecule in our DFT code, with a search for lower electronic states, 2 runs (5 to 11 atoms): 44 to 74 s each on 8 vCPUs (AMD EPYC).", "rev-vdW-DF2 single point of a molecule in our DFT code, with a search for lower electronic states, 2 runs (5 to 11 atoms): 20 to 30 s each on 8 vCPUs (AMD EPYC).", "RPBE single point of a molecule in our DFT code, with a search for lower electronic states, 2 runs (5 to 11 atoms): 12 to 16 s each on 8 vCPUs (AMD EPYC).", "HSE06-D3(BJ) single point of a molecule in our DFT code, with a search for lower electronic states (11 atoms): 37 s on 8 vCPUs (AMD EPYC).", "ωB97M-V single point of a molecule in our DFT code, with a search for lower electronic states (11 atoms): 92 s on 8 vCPUs (AMD EPYC).", "ωB97M-V single point in our DFT code, with a search for lower electronic states, 2 runs (130 atoms): 57 to 63 s each on one H200.", "r²SCAN+rVV10 single point of a molecule in our DFT code, with a search for lower electronic states (27 atoms): 229 s on 16 vCPUs (AMD EPYC).", "rev-vdW-DF2 single point of a molecule in our DFT code, with a search for lower electronic states (27 atoms): 57 s on 16 vCPUs (Intel Xeon).", "RPBE single point of a molecule in our DFT code, with a search for lower electronic states (27 atoms): 49 s on 16 vCPUs (AMD EPYC 9755).", "HSE06-D3(BJ) single point of a molecule in our DFT code, with a search for lower electronic states (27 atoms): 132 s on 16 vCPUs (Intel Xeon).", "ωB97M-V single point of a molecule in our DFT code, with a search for lower electronic states (27 atoms): 479 s on 16 vCPUs (AMD EPYC).", "HSE06-D3(BJ) single point of a molecule in our DFT code, with a search for lower electronic states (5 atoms): 12 s on one H200.", "ωB97M-V single point of a molecule in our DFT code, with a search for lower electronic states (5 atoms): 14 s on one H200.", "r²SCAN+rVV10 single point of the bulk crystal in our DFT code, with a search for lower electronic states (30 atoms): 18 s on 16 vCPUs (AMD EPYC).", "rev-vdW-DF2 single point of the bulk crystal in our DFT code, with a search for lower electronic states (30 atoms): 11 s on 16 vCPUs (AMD EPYC).", "RPBE single point of the bulk crystal in our DFT code, with a search for lower electronic states (30 atoms): 10 s on 16 vCPUs (AMD EPYC).", "HSE06-D3(BJ) single point of the bulk crystal in our DFT code, with a search for lower electronic states (30 atoms): 23 s on one H200.", "ωB97M-V single point of the bulk crystal in our DFT code, with a search for lower electronic states (30 atoms): 36 s on one H200."]}